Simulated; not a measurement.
{"film": "amorphous In–Zn oxide (In:Zn = 1:3)", "defect": "one added H", "series": "Added H atoms in amorphous In–Zn oxide (In:Zn = 1:3), from site to site", "method": "Plane-wave PAW DFT in our DFT code, at the one k-point (¼, ¼, ¼) and at the film's own fixed lattice. r²SCAN found the structures, with the middle of a smooth cutoff at 330 eV in the searches and then at 540 eV. HSE06, DD-PBE0 and HISS are single points at those structures, at 510 eV. DD-PBE0 has 1/ε∞ = 0.252 of exact exchange, by the film's calculated ε∞, and HISS is a double range-separated hybrid. An even number of electrons was relaxed without spin, and then tested for a lower magnetic state in r²SCAN, but in the hybrids only at saddles with a narrow gap. \"HSE06, relaxed\" is no single point, but has each structure converged again in HSE06. At each charge DFT relaxed starting structures about the site, and for a full shell that stayed there a learned potential proposed more. The lowest form at the site was taken, which needn't be the lowest in the cell. Where hops were searched, it then settled, step by step, into any lower minimum that it reaches with its electrons kept, either over less than 0.2 eV or, if that minimum is no hop away, by a way no higher than its lowest hop. Values are for the settled form unless they say otherwise. H was searched throughout one sphere, of radius 3.5 Å about an O, so its forms lie at different places. At +1 it's a hydroxyl. At −1 it was searched as H⁻ on metal, and separately as a hydroxyl beside two electrons that metals trap within 4.2 Å of the H, and a level takes the lower of those in each method unless it says otherwise. That second search mostly began by drawing two metals together as the O between them made way. It had no learned potential, hops or settling, so how fast its form arises is unknown, and charge 0 wasn't started from it. A formation energy has the Fermi level at the conduction edge, counts O from ½O₂ and H from ½H₂ at rest, and has Kumagai and Oba's correction for a charge's images. A level (q/q′) is the Fermi level at which those charges tie. Levels are counted from the same method's conduction edge in the perfect cell, with its atoms at rest, so a negative one is in the gap and a positive one in the band. That edge is at Γ, from a 2×2×2 mesh. Electrons that spread over more than a quarter of the atoms are the band's, and give no value. Atoms' shares and charges, lengths and harmonic wavenumbers are r²SCAN's. A free energy adds the ideal gas and three modes for each atom that comes or goes, and no other change in the film's vibrations or edges. To see whether the glass itself had relaxed, each full shell's form was undone, with any missing O put back in the best of up to 25 holes. A form one hop away wasn't, and may include such a gain. It's the end of one of the lowest few hops, and others may end lower. In, Ga and Zn count as bonded to O within 2.65, 2.35 and 2.5 Å, and to H within 2.45, 2.2 and 2.25. A bond to O is broken or made if it passes that by 0.15 Å on both sides. Coordinates are in Å from the O, the vacant site, the H or the middle of two H.", "film's_making": "The film is modelled by 7 cubic, periodic and stoichiometric cells of 153 atoms, with no surface and no hydrogen of their own. A learned potential cooled each from a melt, at 30 K/ps from 1,900 to 700 K, at no pressure. Most compositions were cooled more slowly, but those like this one then tend to crystallise. 3 more of this film's cells were dropped for beginning to crystallise. r²SCAN relaxed the cells to zero pressure, though a cube keeps a shear stress of about 1 GPa, and aged them: it put a vacancy (neutral, and +2) or a proton at each O, or a hydride beside each metal atom, relaxed, undid that and relaxed again, and kept any form that was over 0.04 eV lower with no O–O or metal–metal bond. A wider search can still find lower ones. A sputtered or ALD film isn't made so, and its structure may differ.", "known_errors": "At 34 sites r²SCAN's search was repeated with twice the effort and another seed. Of their 60 forms, 49 kept their energy within 0.05 eV. Seven came out lower, by up to 0.4 eV (about 30% of r²SCAN's gap), and four higher, by up to 0.75. Forms in five compositions were relaxed again in cells eight times as large, in r²SCAN at the lower cutoff and with no new search. Some bare vacancies then gave their electrons to the band, and fell by 0.4 to 1.5 eV (30% of r²SCAN's gap or more), so the small cell can hold forms that a film wouldn't. They were all three neutral ones whose filled level lay within 0.3 eV of the conduction edge, three of 13 from there to 0.7, and seven of nine at +1 within 0.6, but none of 13 deeper forms. With electrons kept at the defect, 39 levels moved by 0.05 eV (root mean square; 4% of that gap), and 81 formation energies by 0.06, but 20 others, in which more than five atoms move over 0.5 Å, by 0.18 (15%). At the same structures, 16 r²SCAN levels differed in VASP by 0.04 eV, and 40 formation energies by 0.07 (root mean squares; 3 and 5% of the gap). From each method's conduction edge, 29 levels lay on average 0.57 eV higher in r²SCAN than in the RPA with G₀W₀'s edge, and 0.40 higher in HSE06 (19 and 14% of G₀W₀'s gap). DD-PBE0's and HISS's differed from the RPA's by 2 and 5% of it (root mean squares), though their gaps are 17% wider. Those tests were made before the hydroxyl was searched at −1. With about twice the starts its energy stayed within 0.05 eV at 17 of 24 sites, fell at six, by up to 0.3 eV (about 25% of r²SCAN's gap), and rose at one, by 0.4. A site then also starts from the whole cell's other minima, which lowered about one in eight, by a median of 0.3 eV and up to 1.2. Others may be missed by as much. In cells eight times as large, 20 forms with two electrons trapped beside one H were relaxed again too. Five of the nine whose filled level lay over r²SCAN's conduction edge or within 0.3 eV of it gave them to the band, but none of 11 deeper ones. With their electrons kept, their levels moved by 0.05 eV (root mean square; 3% of r²SCAN's gap). With the hydroxyl, 13 r²SCAN levels differed in VASP by 0.02 eV (2% of the gap), and 11 lay on average 0.57 eV over the RPA's, HSE06's 0.36 over, DD-PBE0's 0.04 under and HISS's 0.06 over (19, 12, 1 and 2% of G₀W₀'s gap). The correction for images puts its whole charge at the H, which by a model of two point charges lowers its level by about 0.02 eV.", "lab_check": "We found no measured thermodynamic level or formation energy of this defect in an amorphous film, so those and their trends with composition are unchecked. r²SCAN and HSE06 make H a shallow donor in crystalline ZnO, In₂O₃ and β-Ga₂O₃, as H or muonium is observed to be, while DD-PBE0 and HISS put its (+1/−1) level 0.3 eV under β-Ga₂O₃'s conduction edge. In dense amorphous InGaZnO₄ each method makes the lowest H⁺ stabler than the lowest H⁻ up to the conduction edge, in all eight cells, and in HSE06 no neutral atom was stable at any of 58 sites, as measured carriers and muons imply. A hydroxyl beside two trapped electrons, which was searched after that check, is stabler than the cell's lowest H⁺ at the edge in one of them in DD-PBE0 and HISS, and in none in r²SCAN or HSE06. With no bar set, H⁻'s filled level there (at the 50 or so sites where it stood out from the valence band) was on average 27% shallower in HSE06 than a measured state that grows with H but may be OH's, and 3 to 6% deeper in HISS and DD-PBE0. Five of hydrogen's harmonic wavenumbers in crystalline ZnO and In₂O₃ were 5.3% from measured ones in r²SCAN (root mean square, with the stretches' anharmonicity taken out), which just misses our bar of 5%. HSE06's gap of amorphous InGaZnO₄ is 21% under measured ones, and DD-PBE0's and HISS's are 8 to 9% over.", "cell": {"atoms": "In18 Zn54 O81", "side_Å": 12.27, "film's_density_g/cm³": 6.03}, "site": "cell 2, site 141, an O that was chosen at random, apart from its cell's others", "cell's_gap_eV": {"r²SCAN": 0.87, "HSE06": 1.97, "DD-PBE0": 2.68, "HISS": 2.86, "HSE06, relaxed": 2.02}, "calculated_static_permittivity_in_the_correction": 13.3, "charges": [{"charge": "+1", "starting_structures": "54, of which 14 went to another place or bonding", "hydrogen_is": "a hydroxyl", "hydrogen": [{"nearest_O_Å": 1.026, "next_O_Å": 1.51, "between_those_O_Å": 2.54, "nearest_O's_metals": "Zn at 1.98 Å (4 O), Zn at 2.09 Å (4 O), Zn at 2.13 Å (5 O)", "Bader_charge_e": 0.61}], "from_the_chosen_site_Å": 2.77, "film's_change": {"furthest_move": "O by 0.62 Å", "move_over_0.5_Å": "1 O", "bonds_broken": "1 Zn–O"}, "atoms_within_3.5_Å_xyz": "H 0.00 0.00 0.00; O -0.54 -0.84 0.23; O 0.75 1.29 -0.27; Zn -1.76 0.37 1.41; Zn 1.13 -2.01 -0.38; Zn 2.40 0.33 -0.47; Zn -1.62 -1.31 -1.37; In -0.76 1.88 -1.67; O 2.22 -1.03 1.03; Zn 0.60 2.11 1.51; Zn 0.94 -0.66 2.48; O -2.13 1.81 0.09; O -0.33 0.83 2.68; O 1.96 -0.97 -1.92; O -1.88 0.17 -2.59; O -0.50 -2.81 -1.84", "H's_wavenumbers_cm⁻¹": [2518, 1301, 1172], "formation_energy_eV": {"r²SCAN": -1.13, "HSE06": -0.97, "DD-PBE0": -0.66, "HISS": -0.65, "HSE06, relaxed": -0.94}, "of_which_the_images'_correction_in_r²SCAN_eV": 0.1, "to_add_for_a_free_energy_eV": {"for its H, against 0.05 bar of H₂": {"100 °C": 0.43}}}, {"charge": "0", "searched_without": "any start from the hydroxyl beside trapped electrons, which with one electron may be a form too, and the lowest", "starting_structures": "2, of which 1 trapped their charge elsewhere in the film and 1 gave electrons to the conduction band", "no_form": "r²SCAN found none here, and the hybrids weren't tried."}, {"charge": "−1", "searched_as": "H⁻ on metal", "starting_structures": "45, of which 4 went to another place or bonding and 13 gave electrons to the conduction band", "hydrogen_is": "H on metal", "hydrogen": [{"nearest_O_Å": 2.503, "its_metals": "Zn at 1.63 Å (3 O), Zn at 1.73 Å (3 O)", "Bader_charge_e": -0.43}], "from_the_chosen_site_Å": 2.8, "film's_change": {"furthest_move": "O by 1.43 Å", "move_over_0.5_Å": "3 O", "bonds_broken": "1 In–O and 4 Zn–O", "bonds_made": "1 In–O and 2 Zn–O"}, "atoms_within_3.5_Å_xyz": "H 0.00 0.00 0.00; Zn 1.43 -0.21 -0.75; Zn -0.28 -0.81 1.51; O -0.97 -2.27 0.43; Zn -0.87 1.18 -2.13; O 0.80 2.17 1.18; O 1.14 1.34 -1.93; Zn -0.62 -2.04 -1.56; O -1.25 2.30 -0.58; Zn -1.20 2.09 1.40; O 1.47 -0.82 2.32; O 1.35 -2.06 -1.48; Zn 0.75 2.75 -0.60; O -1.45 0.45 2.50; O -1.37 -0.61 -2.65; O 3.23 0.22 -0.05; In 2.58 0.92 1.84", "H's_wavenumbers_cm⁻¹": [1601, 1067, 663], "highest_filled_Kohn–Sham_level_with_over_8%_on_H,_where_near_or_over_the_valence_edge_eV": {"r²SCAN": -0.8, "HSE06": -1.78, "DD-PBE0": -2.49, "HISS": -2.63, "HSE06, relaxed": -1.83}, "formation_energy_eV": {"r²SCAN": 1.47, "HSE06": 1.25, "DD-PBE0": 0.92, "HISS": 0.63, "HSE06, relaxed": 1.22}, "of_which_the_images'_correction_in_r²SCAN_eV": 0.08, "a_lower_form_one_hop_away": {"hop": "H moves among the metals", "barrier_in_r²SCAN_eV": 0.86, "formation_energy_eV": {"r²SCAN": 1.28, "HSE06": 1.09, "DD-PBE0": 0.78, "HISS": 0.61, "HSE06, relaxed": 1.07}}, "to_add_for_a_free_energy_eV": {"for its H, against 0.05 bar of H₂": {"100 °C": 0.32}}}, {"charge": "−1", "searched_as": "a hydroxyl beside two trapped electrons", "starting_structures": "99, of which 73 gave electrons to the conduction band, 4 trapped their charge elsewhere in the film and 4 went to another place or bonding", "hydrogen_is": "a hydroxyl", "hydrogen": [{"nearest_O_Å": 1.007, "next_O_Å": 1.59, "between_those_O_Å": 2.54, "nearest_O's_metals": "Zn at 1.96 Å (4 O), Zn at 2.06 Å (4 O), In at 2.27 Å (6 O)", "Bader_charge_e": 0.61}], "trapped_electrons": {"of_the_highest_filled_level": "In with 4 O has 17% (and gains 0.58 e), Zn with 3 O has 10% (and gains 0.25 e)", "closest_of_those_metals": "In–Zn at 2.61 Å, against 2.94 in the perfect film"}, "from_the_chosen_site_Å": 3.18, "film's_change": {"furthest_move": "O by 1.54 Å", "move_over_0.5_Å": "1 O", "bonds_broken": "1 In–O and 2 Zn–O", "bonds_made": "1 In–O and 2 Zn–O"}, "atoms_within_3.5_Å_xyz": "H 0.00 0.00 0.00; O -0.15 -0.94 0.34; O -0.38 1.34 -0.77; In -1.83 -0.75 -1.18; Zn -0.23 -0.38 2.31; Zn 1.29 -2.24 0.11; In 1.22 1.02 -2.14; O -0.19 -0.58 -2.62; Zn -0.05 2.59 0.75; O -0.93 1.42 2.10; Zn 2.78 0.15 1.07; O 2.73 1.04 -0.63; O -3.02 -0.71 0.62; O 1.66 -0.04 2.70; Zn -2.79 1.11 1.30", "H's_wavenumbers_cm⁻¹": [2886, 1175, 1032], "trapped_electrons'_Kohn–Sham_level_eV": {"r²SCAN": 0.37, "HSE06": 0.0, "DD-PBE0": -0.63, "HISS": -0.29, "HSE06, relaxed": -0.24}, "formation_energy_eV": {"r²SCAN": 0.95, "HSE06": 0.8, "DD-PBE0": 0.51, "HISS": 0.6, "HSE06, relaxed": 0.75}, "of_which_the_images'_correction_in_r²SCAN_eV": 0.03, "to_add_for_a_free_energy_eV": {"for its H, against 0.05 bar of H₂": {"100 °C": 0.43}}, "relaxed_at_+1,_in_r²SCAN_at_the_lower_cutoff": {"over_the_form_given_at_+1_eV": 0.44, "film's_furthest_atom_from_its_first_place_Å": 0.82}}], "level_(+1/−1)_from_the_conduction_edge_eV": {"r²SCAN": 1.04, "HSE06": 0.88, "DD-PBE0": 0.59, "HISS": 0.63, "HSE06, relaxed": 0.84}, "that_level_with_each_form_at_−1_eV": {"searched as H⁻ on metal": {"r²SCAN": 1.3, "HSE06": 1.11, "DD-PBE0": 0.79, "HISS": 0.64, "HSE06, relaxed": 1.08}, "searched as a hydroxyl beside two trapped electrons": {"r²SCAN": 1.04, "HSE06": 0.88, "DD-PBE0": 0.59, "HISS": 0.63, "HSE06, relaxed": 0.84}}, "that_level_with_the_lower_forms_one_hop_away_eV": {"r²SCAN": 1.04, "HSE06": 0.88, "DD-PBE0": 0.59, "HISS": 0.63, "HSE06, relaxed": 0.84}, "stable_charge_at_the_conduction_edge,_before_any_hop": {"r²SCAN": "+1", "HSE06": "+1", "DD-PBE0": "+1", "HISS": "+1", "HSE06, relaxed": "+1"}, "those_methods_agree_on_it": true, "notes": ["In the first form at −1, the film doesn't go back once the defect is undone, but in r²SCAN stays 0.34 eV over where it began.", "In the second form at −1, in r²SCAN, HSE06, HISS and relaxed HSE06, the highest filled level lies over the conduction edge or within 0.3 eV of it, so in a larger cell the band may take its electrons."], "note_on_the_runs": "A run of rough relaxations has up to four, with the time of all and the steps of the longest.", "run_times": ["rough r²SCAN relaxations of a search, in our DFT code, 31 runs (153 to 154 atoms): 42 to 550 s each on 8 vCPUs (AMD EPYC).", "relaxations with a learned potential, and not DFT, 2 runs (154 atoms): 6 to 8 s each on one shared H100.", "r²SCAN relaxation and single point, in our DFT code, 6 runs (153 to 154 atoms): 184 to 427 s each on 8 vCPUs (AMD EPYC, Intel Xeon).", "single points in HSE06, DD-PBE0, HISS, with the search for lower states, in our DFT code, 3 runs (153 to 154 atoms): 32 to 36 s each on one H200.", "HSE06 relaxation and single point, in our DFT code, 3 runs (153 to 154 atoms): 17 to 19 s each on one H200.", "r²SCAN force constants by finite differences, in our DFT code, 3 runs (154 atoms): 187 to 448 s each on 8 vCPUs (AMD EPYC).", "the molecule H₂ in each method, in our DFT code (2 atoms): 55 s on one H200.", "rough r²SCAN relaxations of a search, in our DFT code, 27 runs (153 to 154 atoms): 88 to 1,236 s each on 4 vCPUs (AMD EPYC, Intel Xeon).", "single points in HSE06, DD-PBE0, HISS, with the search for lower states, in our DFT code (154 atoms): 866 s on 16 vCPUs (AMD EPYC).", "HSE06 relaxation and single point, in our DFT code (154 atoms): 322 s on 16 vCPUs (AMD EPYC).", "r²SCAN relaxation and single point, in our DFT code (153 atoms): 11 s on one H200.", "single points in r²SCAN, HSE06, DD-PBE0, HISS, with the search for lower states, in our DFT code (153 atoms): 89 s on one H200.", "single points in HSE06, with the search for lower states, in our DFT code (153 atoms): 28 s on one H200."]}